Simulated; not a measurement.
{"formula": "Y6GeAs2Se3", "space_group": "C2/m", "property": "orbital make-up of the electronic states", "method": {"name": "r²SCAN, with Löwdin's projections of the states", "program": "our DFT code", "known_error": "In our tests on 61 crystals, our DFT code and VASP agreed within 0.05 eV on a centre and 1 point on a share nine times in ten, but another choice of orbitals often changes a share by 10 to 60% of itself, and typically moves a centre by 0.1 eV, or by 0.3 for an early metal's d and 0.7 for a metal's p."}, "notes": ["Our DFT code projects the states on free atoms' orbitals, made orthogonal by Löwdin's method, and our own script averages over energy, so counts and shares are approximate.", "A shell's centre is the mean energy of the middle 80% of its filled states, over all its element's atoms, and its marks are the means around their 10% and 90% points. Its count includes its share of the bonds, so a formally empty shell has one too.", "Energies are from the Fermi level, and states are counted down to −17 eV. A shell may have gaps between its marks, so its centre is a mean and needn't be a level. Weight in a distant band can pull a mark far out, and the centre too.", "Densities of states are of both spins, and are converged to about 5%, except beside narrow peaks and in dips. Those at the Fermi level are averaged over about 0.1 eV, so beside a steep edge they take in its tail.", "The rest of the states lies in shells that aren't named, such as most elements' outer s, or in no orbital, as between the atoms. Most metals' empty p shells aren't projected on, so their neighbours' counts and shares take in part of that weight.", "The d shell of Y is wide enough to take in part of the neighbours' states, so its weight in the filled states and at the Fermi level can be too high.", "These states are calculated without spin–orbit coupling, which would split Se 4p."], "structure": {"cell": {"a": 17.946, "b": 4.106, "c": 8.235, "beta": 103.44}, "sites": [["Y", "4i", 0.162, 0, 0.0882], ["Y", "4i", 0.1691, 0, 0.5764], ["Y", "4i", 0.498, 0, 0.7599], ["Ge", "2a", 0, 0, 0], ["As", "4i", 0.3328, 0, 0.6656], ["Se", "2c", 0, 0, 0.5], ["Se", "4i", 0.3321, 0, 0.1674]], "relaxed_in": "r²SCAN", "starting_structure": "a calculated one from the Alexandria database"}, "values": {"filled_shells": {"Y 4d": {"electrons_per_atom": 2.0, "centre_eV": null, "lower_mark_eV": null, "upper_mark_eV": -0.7}, "Ge 4s": {"electrons_per_atom": 1.3, "centre_eV": -8.49, "lower_mark_eV": -8.7, "upper_mark_eV": -7.4}, "Ge 4p": {"electrons_per_atom": 3.3, "centre_eV": -1.99, "lower_mark_eV": -3.6, "upper_mark_eV": -1.3}, "As 4s": {"electrons_per_atom": 1.5, "centre_eV": -11.4, "lower_mark_eV": -11.6, "upper_mark_eV": -11.0}, "As 4p": {"electrons_per_atom": 4.0, "centre_eV": -3.26, "lower_mark_eV": -4.6, "upper_mark_eV": -2.4}, "Se 4p": {"electrons_per_atom": 4.7, "centre_eV": -4.76, "lower_mark_eV": -5.7, "upper_mark_eV": -3.5}}, "states_at_the_fermi_level_per_eV_per_atom": 0.28, "mean_states_per_eV_per_atom_in_ranges_from_the_fermi_level": {"−1.5 to 0 eV": 0.16, "−0.3 to 0 eV": 0.24, "0 to 0.3 eV": 0.31, "0 to 1.5 eV": 0.47}, "shares_at_the_fermi_level_percent": {"Y 4d": 83, "Se 4p": 5, "As 4p": 4, "Ge 4p": 3, "the rest": 5}, "states_at_the_fermi_level_per_eV_per_atom_of_its_element": {"Y 4d": 0.46, "Ge 4s": 0.002, "Ge 4p": 0.1, "As 4s": 0.002, "As 4p": 0.066, "Se 4p": 0.061}}, "ground_state": {"method": "r²SCAN", "program": "our DFT code", "energy_above_hull_meV_per_atom": 6, "magnetic_order": "none"}, "notes_on_the_results": {"notes": ["Part of Y 4d lies far down, among the s bands, which pull its lower mark down to −9.5 eV, and can pull its centre too, which comes out at −3.51 eV, so neither is given as a value.", "Within 1.5 eV of the Fermi level the density of states, per eV and atom and averaged over about 0.1 eV, is highest (0.74) at the upper end of that range. Within 1.5 eV of the Fermi level it is lowest (0.079) at −0.95 eV."]}, "run_times": {"this_property": ["Our DFT code, r²SCAN single point with density of states (12 atoms, 405 k-points, 2,312-point k-mesh for the density of states): 89 s on 16 vCPUs (AMD EPYC)."]}}